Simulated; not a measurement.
{"formula": "Rb2AgVS4", "space_group": "Fddd", "property": "an insulator's quasiparticle gap, as photoemission measures it", "method": {"name": "G₀W₀, starting from the crystal as relaxed in r²SCAN+rVV10", "program": "dft", "settings": {"start": "PBE"}, "as_run": ["G₀W₀ from PBE, by the DFT code, on the structure that r²SCAN+rVV10 relaxed in the DFT code, with the screening's full dependence on frequency and without spin–orbit coupling or phonons."], "by_quantity": ["band gap, least direct gap: G₀W₀ from PBE"], "in_general": "One step of many-body perturbation theory corrects a starting functional's band edges for screened exchange and correlation. Excitons, phonons and spin–orbit coupling, which usually lower absorption edges, are left out. Started from r²SCAN it averaged 0.1 eV above 24 simple solids' measured gaps, and started from HSE06 0.3, scattering by 0.2. From r²SCAN, shallow filled d levels left gaps too narrow, by 1.4 eV in CuCl and 0.5 in ZnO, probably partly because our basis is incomplete. The DFT code calculates the quasiparticle levels. Our own scripts extrapolate them in plane waves and k-points, interpolate the corrections onto the crystal's denser bands, and for heavy atoms may estimate spin–orbit coupling from its effect in r²SCAN.", "caveats": ["One step of GW depends on its start. From PBE it usually leaves gaps too narrow, most with shallow filled d levels, or where it more than doubles PBE's gap."]}, "notes": ["G₀W₀ from PBE, by the DFT code, on the structure that r²SCAN+rVV10 relaxed in the DFT code, with the screening's full dependence on frequency and without spin–orbit coupling or phonons."], "caution": "Some of these results are doubtful; see the notes after them.", "structure": {"origin_choice": 2, "cell": {"a": 5.784, "b": 13.261, "c": 22.892}, "sites": [["Rb", "16g", 0.125, 0.125, 0.4439], ["Ag", "8a", 0.125, 0.125, 0.125], ["V", "8b", 0.125, 0.125, 0.625], ["S", "32h", 0.0796, 0.2773, 0.9309]], "relaxed_in": "r²SCAN+rVV10", "starting_structure": "a measured one from the Crystallography Open Database"}, "values": {"band_gap_by_G₀W₀_from_PBE_in_eV": 2.82, "least_direct_gap_by_G₀W₀_from_PBE_in_eV": 2.87, "excess_of_the_least_direct_gap_over_the_band_gap_by_G₀W₀_from_PBE_in_eV": 0.05}, "notes_on_the_results": {"notes": ["Band gap by G₀W₀: 2.82 eV, indirect, from a point near k = (0.51, 0, 0.06) to Γ. The least direct gap is 2.87 eV, at a point near k = (0.49, 0, 0.01). Other k-points, in another valley or along a flat band, lie so near an edge in energy that whether the gap is direct is too close to tell. Taken at face value, the conduction band is 0.05 eV higher at the zone-boundary point k = (0, 0, 1) than at Γ. Here k is in the reciprocal axes of the conventional cell.", "In PBE, G₀W₀'s two edge states lie 1.36 eV apart. With bare exact exchange in place of PBE's exchange and correlation they would lie 10.9 eV apart, so screening takes back 8.1 eV. The quasiparticles' weights Z are 0.73 at the top and 0.70 at the bottom.", "Convergence: 15 k-points, with the screening and the empty bands cut off at 100 eV, give an unconverged 3.12 eV. Extrapolating the mesh, from 9 and 15 points, changes that by −0.03 eV. Extrapolating the basis, by runs with harder PAW files and cutoffs of up to 260 eV on a coarser mesh, and by a remainder that is fitted to higher cutoffs in small cells, changes it by −0.27 eV. An edge lies between the mesh's points, where the correction is interpolated. The numerical error is about ±0.08 eV, mostly from the basis."], "on_the_method": {"caveats": ["An edge lies between the mesh's points, where the correction is interpolated. The numerical error is about ±0.08 eV, mostly from the basis."], "uncertainty_of_the_calculation": {"band gap": "0.08 eV"}}}, "run_times": {"this_calculation": ["G₀W₀@PBE quasiparticle energies with their ground state, 3 runs (16 atoms): from 1.8 min (3 k-points, 1,071 bands, 100 eV screening cutoff) to 8.2 min (3 k-points, 1,146 bands, 105 eV screening cutoff) on 4 vCPUs (AMD EPYC), summing to 18 min.", "G₀W₀@PBE quasiparticle energies with their ground state, 2 runs (16 atoms): 5.7 min (3 k-points, 2,187 bands, 165 eV screening cutoff) and 6.5 min (15 k-points, 1,071 bands, 100 eV screening cutoff) on 16 vCPUs (Intel Xeon).", "G₀W₀@PBE quasiparticle energies with their ground state (16 atoms, 3 k-points, 4,253 bands, 260 eV screening cutoff): 9.7 min on 60 vCPUs (AMD EPYC).", "r²SCAN+rVV10 single point with band energies (16 atoms, 20 k-points, bands at 5 k-points): 13 s on 4 vCPUs (AMD EPYC).", "r²SCAN single point, 2 runs (16 atoms): 10 s (20 k-points) and 21 s (120 k-points) on 4 vCPUs (AMD EPYC).", "r²SCAN single point with band energies, 2 runs (16 atoms, 20 k-points): 20 s (bands at 30 k-points) and 21 s (bands at 43 k-points) on 16 vCPUs (Intel Xeon).", "r²SCAN single point with band energies, 2 runs (16 atoms, 20 k-points): 11 s (bands at 1 k-point) and 16 s (bands at 16 k-points) on 4 vCPUs (AMD EPYC).", "r²SCAN+SOC single point with band energies (16 atoms, 20 k-points, with a search for the band edges over many further k-points): 46 s on 16 vCPUs (Intel Xeon).", "Together these used 15 vCPU-hours."]}}